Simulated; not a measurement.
{"formula": "Np2H2Br3Cl", "space_group": "P3m1", "property": "magnetic ground state among collinear orders", "method": {"name": "r²SCAN+rVV10", "program": "dft", "known_error": "On compounds of Ce, Yb and the actinides in our tests, it told rightly whether a magnet has a net moment or is an antiferromagnet in 29 of 41, and gave moments to 30 of 43 that have no magnetic order."}, "notes": ["The moments are spins alone, and a site's is that within a sphere whose radius is about 0.4 of its atom's shortest bond.", "A label such as Np1 counts that element's sites, in the structure's order.", "The values with spin–orbit coupling rest on a further run, with no atom moved and the spins started along c. All the others leave it out. A small change in an actinide's spin doesn't show that the coupling matters little.", "A partly filled 5f shell has several states in r²SCAN, and a calculation can end in one that is up to 0.1 eV per atom above the lowest, with another gap and another ranking of the magnetic orders.", "The moments on neptunium are the spins alone, without the orbital moment, which opposes the spin and is usually as large or larger. The real moments on neptunium, and their order, may be quite different, or they may vanish.", "r²SCAN puts the filled 5f levels of neptunium too high and the empty ones too low, so the real gap may be much wider than r²SCAN's, as it was by 1.5 to 2 eV in our tests of three dioxides.", "With spin–orbit coupling a gap in r²SCAN+rVV10 is usually too narrow, so it needn't be nearer the real one than the gap without."], "caution": "Some of these results are doubtful; see the notes after them.", "structure": {"cell": {"a": 3.945, "c": 13.733}, "sites": [["Np", "1a", 0, 0, 0], ["Np", "1a", 0, 0, 0.4883], ["H", "1b", "1/3", "2/3", 0.4922], ["H", "1c", "2/3", "1/3", 1.0003], ["Br", "1b", "1/3", "2/3", 0.143], ["Br", "1b", "1/3", "2/3", 0.8578], ["Br", "1c", "2/3", "1/3", 0.6318], ["Cl", "1c", "2/3", "1/3", 0.361]], "relaxed_in": "r²SCAN+rVV10", "starting_structure": "a calculated one from the Open Quantum Materials Database"}, "values": {"magnetic_order": "ferrimagnetic", "kind_of_order_is_decided_in_this_method": true, "net_moment_μB_per_formula_unit": 4.0, "magnetisation_T": 0.25, "site_moments_μB": {"Np1": 3.33, "Np2": [3.33, -3.33]}, "with_spin_orbit": {"sizes_of_spin_moments_μB": {"Np": 3.2}, "net_spin_moment_μB_per_formula_unit": 3.88}, "without_it_on_the_same_k_points": {"sizes_of_spin_moments_μB": {"Np": 3.33}, "net_spin_moment_μB_per_formula_unit": 4.0}, "list_of_orders_from_another_structure_or_filling": [{"order": "spins opposed in 2/3 of the Np1–Np1 pairs at 3.94 Å, 2/3 of the Np2–Np2 pairs at 3.94 Å, 1/3 at 6.82 Å and none of the Np1–Np2 pairs at 7.01 Å", "energy_meV_per_magnetic_atom": -545}, {"order": "spins opposed in 2/3 of the Np1–Np1 pairs at 3.94 Å, 2/3 of the Np2–Np2 pairs at 3.94 Å, 2/3 at 6.82 Å and none of the Np1–Np2 pairs at 7.01 Å", "energy_meV_per_magnetic_atom": -543}, {"order": "spins opposed in 2/3 of the Np1–Np1 pairs at 3.94 Å, 2/3 of the Np2–Np2 pairs at 3.94 Å, 2/3 at 6.82 Å and all of the Np1–Np2 pairs at 7.01 Å", "energy_meV_per_magnetic_atom": -542}, {"order": "parallel spins", "energy_meV_per_magnetic_atom": 0}]}, "ground_state": {"method": "r²SCAN+rVV10", "program": "dft", "energy_above_hull_meV_per_atom": 0}, "notes_on_the_results": {"notes": ["By their coarse meshes of k-points, the list's energies can be several meV off.", "Spins are opposed in 2/3 of the Np2–Np2 pairs at 3.95 Å.", "This is the lowest state found from 15 collinear starts. The list's distances and energies, per Np, are from rougher runs with fewer k-points, on the structure to which parallel spins first relaxed. The order that ends lowest has none of Np1–Np1 at 3.94 Å, 2/3 of Np2–Np2 at 3.94 Å, 1/3 at 6.82 Å and half of Np1–Np2 at 7.01 Å opposed. With the full k-points, this state lies 1.1 meV per Np below parallel spins. The list leaves out further states, from −541 up. In the list, the state at 0 is a metal.", "Parallel spins gain 549 meV per Np on leaving the crystal's symmetry, under which the electrons share a degenerate level's orbitals equally. That comes from filling some of those orbitals rather than others, together with the distortion, and mostly from the filling if the atoms hardly move. The comparison of the orders allows for it.", "Spin–orbit coupling, which the search of orders leaves out, splits an f shell's levels by itself, so the real crystal may gain nothing by distorting.", "In its magnetic order, a distortion shifts atoms by up to 0.09 Å, which is averaged out in the structure that is given.", "The list is from before parallel spins gained 549 meV per Np, so its differences hold much of that gain, and aren't couplings of the spins."]}}